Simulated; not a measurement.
{"formula": "Th3PuO8", "space_group": "R-3m", "property": "band gap", "method": {"name": "HSE06, without phonons or spin–orbit coupling", "program": "dft", "known_error": "In our tests on four magnetic dioxides of actinides, HSE06 missed the measured gap by 0.3 eV on average."}, "notes": ["The least direct gap is taken within one spin.", "HSE06's band edges were sought on its k-mesh, at points where the ground state's bands lie at or near their edges, and where its own levels pointed to a narrower gap. So a place that symmetry doesn't fix is usually taken from those bands, and is only rough.", "Spin–orbit coupling, which is left out, splits a partly filled f shell, and may change this gap markedly.", "Coordinates of k are in the reciprocal axes of the conventional cell.", "The remaining notes are on the crystal's structure and ground state.", "A partly filled 5f shell has several states in r²SCAN, and a calculation can end in one that is up to 0.1 eV per atom above the lowest, with another gap and another ranking of the magnetic orders.", "r²SCAN puts the filled 5f levels of plutonium too high and the empty ones too low, so the real gap may be much wider than r²SCAN's, as it was by 1.5 to 2 eV in our tests of three dioxides.", "r²SCAN can choose the wrong magnetic order, or give one to a crystal that really has none."], "caution": "The crystal's structure or ground state is in some doubt; see the notes after the results.", "values": {"band_gap_eV": 2.53, "gap_type": "indirect", "valence_top_at": "Γ", "conduction_bottom_at": "near k = (0.33, 0.33, 1)", "least_direct_gap_eV": 2.93, "least_direct_gap_at": "Γ", "band_gap_with_spin_orbit_eV": null}, "structure": {"cell": {"a": 3.911, "c": 38.822}, "sites": [["Th", "3a", 0, 0, 0], ["Th", "6c", 0, 0, 0.2484], ["Pu", "3b", 0, 0, 0.5], ["O", "6c", 0, 0, 0.0635], ["O", "6c", 0, 0, 0.1858], ["O", "6c", 0, 0, 0.312], ["O", "6c", 0, 0, 0.4396]], "relaxed_in": "r²SCAN", "starting_structure": "a guess, made by putting other elements into another crystal's structure, and relaxing or resizing it with learned potentials"}, "ground_state": {"method": "r²SCAN", "program": "dft", "energy_above_hull_meV_per_atom": 12, "band_gap_eV": 1.34, "band_gap_with_spin_orbit_eV": 1.21, "magnetic_order": "ferromagnetic", "kind_of_order_is_decided_in_this_method": false}, "notes_on_the_results": {"notes": ["Both edges belong to the majority spin.", "HSE06 with spin–orbit coupling isn't set up here for magnets. The change that the coupling makes in r²SCAN would leave a gap of 2.40 eV, but what it does to this partly filled shell there needn't hold in HSE06.", "The remaining notes are on the crystal's structure and ground state.", "The ground state's moments on plutonium are the spins alone, without the orbital moments that spin–orbit coupling brings. The real moments on plutonium, and their order, may be quite different, or they may vanish.", "Its orbitals stay ordered only under a strain of 1.5%, more than they cause, so that was kept, and its energy is a little above its minimum.", "A distortion to a lower symmetry strains the crystal by up to 1.1%, which is averaged out in the structure that is given.", "A run with spin–orbit coupling can settle in several states, so it was started both afresh and from the saved density of a run without the coupling. The two ended 2 meV per Pu atom apart, which is too close to rank. The values with the coupling are those of the start from the density, and the fresh start had a gap of 0.78 eV. These starts can't rule out a still lower state. Each run that read the density was on the DFT code, and its time includes a repeat of the run that saved it."]}, "run_times": {"this_property": ["HSE06 single point with band energies, 2 runs (12 atoms, 54 k-points, bands at 7 k-points, spin-polarised): 9.9 to 11 min each on 16 vCPUs (Intel Xeon).", "PBEsol+U single point, 2 runs (12 atoms, 15 k-points, spin-polarised): 10 to 81 s each on 4 vCPUs (Intel Xeon).", "PBEsol+U search for the lowest filling of the orbitals (12 atoms, 15 k-points, spin-polarised, light settings): 91 s on 4 vCPUs (Intel Xeon).", "Together these used 5.8 vCPU-hours."]}}